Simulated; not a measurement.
{"formula": "Rb3Pa2USe6", "space_group": "C2/m", "property": "electric field gradients and quadrupole couplings", "method": {"name": "r²SCAN+rVV10", "program": "dft", "known_error": "In our tests on 74 crystals, none a known magnet or with a U, 83 quadrupole couplings lay typically 10% from the measured ones, but small ones can be far off, and in four salts with nearly degenerate d orbitals Fe's Mössbauer splittings were mostly 1.6 to 3 times too large."}, "notes": ["The gradients are for atoms at rest. Vzz is the tensor's principal value of largest size. A coupling is the size of eQVzz/h, for the isotope's tabulated quadrupole moment Q (Stone, IAEA, INDC(NDS)-0833, 2021). A site's number counts its element's sites in the structure's order.", "Spin–orbit coupling is left out, which can move the gradients at and beside Pa and U. In our tests it moved some heavy elements' by next to nothing, and Bi's in Bi₂Se₃ by over half.", "The gradients are those of the magnetic state, whose order, uneven filling of the orbitals or slight distortion can give a site a gradient or an asymmetry that the structure's symmetry forbids. Where it makes a site's atoms differ, the largest is given. An NQR line leaves out the hyperfine field of that order, which would split it.", "The remaining notes are on the crystal's structure and ground state.", "Few compounds of Pa have been made, so a missing competing phase is likelier than usual.", "A partly filled 5f shell has several states in r²SCAN, and a calculation can end in one that is up to 0.1 eV per atom above the lowest, with another gap and another ranking of the magnetic orders.", "The ground state's moments on protactinium and uranium are the spins alone, without the orbital moments that spin–orbit coupling brings. The real moments on protactinium and uranium, and their order, may be quite different, or they may vanish.", "r²SCAN puts the filled 5f levels of protactinium and uranium too high and the empty ones too low, which can close a gap.", "r²SCAN+rVV10 can give a metal moments that are too large, or that the real one lacks, and can choose the wrong order."], "caution": "Some of these results are doubtful; see the notes after them.", "structure": {"cell": {"a": 7.259, "b": 12.508, "c": 8.442, "beta": 106.5}, "sites": [["Rb", "2a", 0, 0, 0], ["Rb", "4g", 0, 0.3339, 0], ["Pa", "4h", 0, 0.1661, 0.5], ["U", "2d", 0, 0.5, 0.5], ["Se", "4i", 0.2327, 0, 0.7063], ["Se", "8j", 0.2368, 0.3316, 0.7056]], "relaxed_in": "r²SCAN+rVV10", "starting_structure": "a calculated one from the Alexandria database"}, "values": {"sites": {"Rb1": {"Vzz_1e21_V_per_m2": -5.44, "asymmetry": 0.05, "Vzz_axis": "at 43° to its shortest bond (to Se)", "isotope": "87Rb", "quadrupole_coupling_size_MHz": 17.6, "highest_NQR_line_MHz": 8.78}, "Rb2": {"Vzz_1e21_V_per_m2": -5.45, "asymmetry": 0.0, "Vzz_axis": "at 44° to its shortest bond (to Se)", "isotope": "87Rb", "quadrupole_coupling_size_MHz": 17.6, "highest_NQR_line_MHz": 8.79}, "Pa": {"Vzz_1e21_V_per_m2": null}, "U": {"Vzz_1e21_V_per_m2": null}, "Se1": {"Vzz_1e21_V_per_m2": 0.95, "asymmetry": 0.55}, "Se2": {"Vzz_1e21_V_per_m2": 0.65, "asymmetry": 0.54}}}, "ground_state": {"method": "r²SCAN+rVV10", "program": "dft", "energy_above_hull_meV_per_atom": 22, "magnetic_order": "antiferromagnetic", "kind_of_order_is_decided_in_this_method": false}, "notes_on_the_results": {"notes": ["In 10²¹ V/m², Vzz comes out as +3.86 (asymmetry 0.29) at Pa and +7.89 (asymmetry 0.13) at U. That isn't given as a value, since the f shell may be partly filled, and this calculation can't be relied on for which of its orbitals are filled.", "At Se1 and Se2, a coarser mesh of k-points may change the gradient by up to a quarter, or by 0.04 × 10²¹ V/m² where it is small.", "The remaining notes are on the crystal's structure and ground state.", "The magnetic order is undecided, since the lowest states are too close to rank with confidence."]}, "run_times": {"this_property": ["r²SCAN+rVV10 single point with electric field gradients, 2 runs (24 atoms, spin-polarised): 7.3 min (147 k-points) and 24 min (288 k-points) on 16 vCPUs (Intel Xeon)."]}}